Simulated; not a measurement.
{"formula": "Li2O2", "space_group": "P6_3/mmc", "property": "point defect", "of": {"defect": "N on O's site"}, "method": {"name": "HSE06 supercell at one k-point, with the atoms held where r²SCAN left them after a search in PBEsol, and corrected for its size", "program": "VASP 6.6.1, with our DFT code for the band gap and the permittivities, and pydefect 0.10.1 for the correction", "known_error": "Only two deep acceptors' levels were checked, which were 0.06 and 0.13 eV deeper than measured."}, "notes": ["Charges from +1 to −1 were calculated, in a supercell of 96 atoms whose images lie 9.8 Å apart. There, at one k-point, VASP relaxed nine defect structures with PBEsol, and then, with r²SCAN, the best at each charge that the defect held. A relaxation stops, often at its first step in the second functional, once it is predicted to gain under 4 meV more in the first or 8 meV in the second, and that gain is counted. One that runs out of steps may have up to 50 meV left. The size correction (after Kumagai and Oba) uses a static permittivity of 7.2 to 11.5 by axis.", "Only the nearest neighbours are listed, so longer bonds may be left out.", "The remaining notes are on the crystal's structure and ground state.", "The gap in r²SCAN is typically 20 to 30% too narrow, by our tests."], "caution": "Some of these results are doubtful; see the notes after them.", "structure": {"cell": {"a": 3.112, "c": 7.595}, "sites": [["Li", "2a", 0, 0, 0], ["Li", "2c", "1/3", "2/3", 0.25], ["O", "4f", "1/3", "2/3", 0.6494]], "relaxed_in": "r²SCAN", "starting_structure": "a calculated one from the Materials Project"}, "values": {"host_band_gap_eV": 4.44, "stable_charges": [1, 0, -1], "transition_levels": [{"charges": "+1/0", "above_valence_band_eV": 1.02, "below_conduction_band_eV": 3.42}, {"charges": "0/-1", "above_valence_band_eV": 3.24, "below_conduction_band_eV": 1.2}]}, "ground_state": {"method": "r²SCAN", "program": "our DFT code", "energy_above_hull_meV_per_atom": 0, "magnetic_order": "none"}, "notes_on_the_results": {"notes": ["VASP then ran HSE06 on three of the defect's structures and on the perfect cell, with the atoms held. Those are the states that were stable in r²SCAN or might become so, and the hybrid hasn't tested any other charge. The valence-band top is the perfect cell's highest level, moved by r²SCAN's step from its k-point to the true top, and the gap of 4.4 eV is HSE06's by our DFT code.", "As the Fermi level rises through the gap, the defect's charge goes from +1 to 0, then −1. (+1/0) lies 1.02 eV above the valence-band top and 3.42 eV below the conduction-band bottom. (0/−1) lies 3.24 eV above the valence-band top and 1.20 eV below the conduction-band bottom.", "Counting from the valence-band top, the study from r²SCAN's energies, in the same gap, has (+1/0) at 1.10 eV; (0/−1) at 3.13 eV.", "At a charge of −1, it has 2 O at 1.44 to 1.58 Å, where O had 1 O at 1.53 Å, and lies 0.3 Å off the site, and one O atom has moved 1.5 Å towards the defect's site. At a charge of 0, with one unpaired electron and 56% of the atoms' spin on one N, it has 2 O at 1.33 to 1.41 Å, where O had 1 O at 1.53 Å, and lies 0.3 Å off the site, and one O atom has moved 1.9 Å towards the defect's site. At a charge of +1, it has 2 O at 1.27 to 1.31 Å, where O had 1 O at 1.53 Å, and lies 0.3 Å off the site, and one O atom has moved 1.9 Å towards the defect's site.", "At a charge of +1, HSE06 leaves a force of 2.1 eV/Å, net of any in the perfect cell, on an atom, so that state might gain up to some tenths of an eV by relaxing.", "In the study in r²SCAN, the last electron at a charge of −1 is bound hardly more deeply, if at all, than one that traps itself in the perfect crystal, which gains perhaps 1.92 eV with its self-interaction avoided. So it may belong or pass to the host, and that charge may not be stable. HSE06 often makes so wide a gap too narrow, by a few tenths of an eV or, in the widest, by over 2 eV, so levels may lie further from one edge or both than is given, and one just inside the true gap may be missed."]}, "run_times": {"this_property": ["Our DFT code, r²SCAN single point (8 atoms, 192 k-points): 2 s on 4 vCPUs (AMD EPYC).", "Our DFT code, HSE06 single point with band energies (8 atoms, 192 k-points, bands at 1 k-point): 17 s on 16 vCPUs (AMD EPYC).", "Our DFT code, r²SCAN single point with band energies (8 atoms, 324 k-points, bands at 4 k-points): 4 s on 4 vCPUs (AMD EPYC).", "Our DFT code, r²SCAN DFPT Γ-point phonons, permittivity and Born charges with their ground state (8 atoms, 324 k-points, 400-point k-mesh for the field's response in a reduced basis): 61 s on 16 vCPUs (Intel Xeon).", "pydefect, finite-size charge corrections, 10 runs: 2 to 3 s each on 4 vCPUs (AMD EPYC), summing to 25 s.", "Its runs, timed or not, include those on the perfect crystal, and the semilocal search for the defect's structures."]}}